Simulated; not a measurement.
{"formula": "Sr2Au3Al6", "space_group": "P-62m", "property": "Bader charges", "method": {"name": "r²SCAN, with Bader's analysis of the density", "program": "our DFT code", "known_error": "In our tests on over 100 crystals, our DFT code's and VASP's mean charges of an element differed by 0.01 e in the median, and by about 0.3 e at most, in perchlorates, where our DFT code's match a calculation with all the electrons."}, "notes": ["Sites are numbered by element in the order of the structure's list, and are given only where an element's atoms differ by 0.05 e or more.", "A Bader charge is not an oxidation state: in a salt it's usually smaller, and in an alloy it also counts how the atoms share the space.", "Our own script averages the atoms' charges, and gives any maximum of the density on a bond between two like atoms of a non-metal or metalloid to those atoms.", "Electrons between the atoms, as in an electride, count as an atom's unless the density has a maximum there.", "The values leave out spin–orbit coupling."], "structure": {"cell": {"a": 7.98, "c": 4.258}, "sites": [["Sr", "2c", "1/3", "2/3", 0], ["Au", "3g", 0.3687, 0, 0.5], ["Al", "3f", 0.1902, 0, 0], ["Al", "3g", 0.7013, 0, 0.5]], "relaxed_in": "r²SCAN", "starting_structure": "a calculated one from the Alexandria database"}, "values": {"mean_charges_e": {"Sr": 1.41, "Au": -2.74, "Al": 0.9}, "charges_of_unlike_sites_e": {"Al1": 0.72, "Al2": 1.08}, "mean_basin_volumes_Å3": {"Sr": 18.4, "Au": 36.8, "Al": 14.6}}, "ground_state": {"method": "r²SCAN", "program": "our DFT code", "energy_above_hull_meV_per_atom": 32, "magnetic_order": "none"}, "run_times": {"this_property": ["Our DFT code, r²SCAN single point with Bader charges (11 atoms, 588 k-points): 25 s on 4 vCPUs (AMD EPYC)."]}}